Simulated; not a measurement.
{"formula": "C15H15N5O4", "space_group": "P-1", "property": "relaxed structure and formation energy", "method": {"name": "r²SCAN+rVV10", "program": "dft", "known_error": "On molecular and organic crystals with hydrogen in our tests, none with a Hubbard U, it put 14 formation energies 0.1 eV per atom below their measured enthalpies, and made volumes 5% too small, on average. Its competing phases and elements may have used any of our builds. Put on one zero, their energies agreed within 0.13 meV per atom in nine of ten, but about one magnetic run in fifty ended in another state."}, "notes": ["The hull is built from a list of measured and predicted phases of these elements, in the same method. Most of those were relaxed by a learned potential and then loosely by DFT, which in a few left the potential's cell as it was.", "The formation energy leaves out zero-point energy, which matters with so much hydrogen, and in our tests those of compounds rich in N–H bonds lay 0.06 to 0.19 eV per atom below their measured enthalpies.", "The cohesive energy is relative to free atoms, and not to free molecules.", "An organic compound can lie far above the hull and still keep, since its bonds change only over high barriers.", "The groups are judged by their atoms' distances, and leave out bonds to metals.", "A label such as C1 counts that element's sites, in the structure's order.", "The formation energy is relative to graphite, H₂ molecules, O₂ molecules and N₂ molecules.", "Our list of phases has no other structure of this formula, so none was compared."], "caution": "Some of these results are doubtful; see the notes after them.", "structure": {"cell": {"a": 6.948, "b": 10.84, "c": 11.213, "alpha": 118.82, "beta": 88.94, "gamma": 107.31}, "sites": [["C", "2i", 0.0598, 0.2782, 0.504], ["C", "2i", 0.2241, 0.7178, 0.1218], ["C", "2i", 0.2241, 0.85, 0.129], ["C", "2i", 0.2297, 0.5981, 0.997], ["C", "2i", 0.2342, 0.6079, 0.8772], ["C", "2i", 0.2366, 0.7385, 0.883], ["C", "2i", 0.2323, 0.8614, 0.0082], ["C", "2i", 0.2094, 0.9595, 0.3674], ["C", "2i", 0.23, 0.414, 0.3967], ["C", "2i", 0.2541, 0.1377, 0.9287], ["C", "2i", 0.2849, 0.5498, 0.5194], ["C", "2i", 0.2871, 0.4112, 0.2743], ["C", "2i", 0.3882, 0.6816, 0.5203], ["C", "2i", 0.3885, 0.5438, 0.2758], ["C", "2i", 0.4368, 0.6787, 0.3981], ["H", "2i", 0.0159, 0.6395, 0.4412], ["H", "2i", 0.0493, 0.8328, 0.5338], ["H", "2i", 0.0729, 0.8698, 0.3553], ["H", "2i", 0.19, 0.2982, 0.5719], ["H", "2i", 0.2172, 0.707, 0.2128], ["H", "2i", 0.2275, 0.4951, 0.9916], ["H", "2i", 0.2363, 0.5121, 0.7808], ["H", "2i", 0.2033, 0.0655, 0.4491], ["H", "2i", 0.2169, 0.1758, 0.1598], ["H", "2i", 0.2383, 0.7506, 0.7925], ["H", "2i", 0.2469, 0.5521, 0.6141], ["H", "2i", 0.3461, 0.9407, 0.3914], ["H", "2i", 0.4285, 0.7869, 0.6166], ["H", "2i", 0.4335, 0.5393, 0.1813], ["H", "2i", 0.5172, 0.7804, 0.397], ["O", "2i", 0.1236, 0.2811, 0.3834], ["O", "2i", 0.2158, 0.9703, 0.2454], ["O", "2i", 0.247, 0.2548, 0.8035], ["O", "2i", 0.2972, 0.0414, 0.6996], ["N", "2i", 0.2288, 0.9948, 0.0218], ["N", "2i", 0.2521, 0.0052, 0.9128], ["N", "2i", 0.2449, 0.2728, 0.1556], ["N", "2i", 0.2672, 0.1452, 0.8024], ["N", "2i", 0.2614, 0.2653, 0.0369]], "relaxed_in": "r²SCAN+rVV10", "before_relaxation": {"source": "a measured one from the Crystallography Open Database", "space_group": "P-1", "cell": {"a": 7.203, "b": 10.957, "c": 11.219, "alpha": 117.19, "beta": 91.42, "gamma": 107.25}, "sites": [["C", "2i", 0.0648, 0.2666, 0.4902], ["C", "2i", 0.225, 0.7141, 0.1137], ["C", "2i", 0.226, 0.8448, 0.121], ["C", "2i", 0.2266, 0.5987, 0.9903], ["C", "2i", 0.2278, 0.6116, 0.8727], ["C", "2i", 0.2304, 0.7413, 0.8785], ["C", "2i", 0.2304, 0.8584, 0.0023], ["C", "2i", 0.2298, 0.9548, 0.3596], ["C", "2i", 0.2332, 0.4044, 0.3869], ["C", "2i", 0.2563, 0.1406, 0.928], ["C", "2i", 0.2787, 0.5369, 0.5067], ["C", "2i", 0.2919, 0.4034, 0.2684], ["C", "2i", 0.3802, 0.6676, 0.5079], ["C", "2i", 0.392, 0.5345, 0.2704], ["C", "2i", 0.4339, 0.6664, 0.3898], ["H", "2i", 0.0108, 0.6675, 0.4731], ["H", "2i", 0.0198, 0.8334, 0.5357], ["H", "2i", 0.1152, 0.8732, 0.3498], ["H", "2i", 0.179, 0.2978, 0.5598], ["H", "2i", 0.2233, 0.704, 0.1934], ["H", "2i", 0.2269, 0.5103, 0.9861], ["H", "2i", 0.2268, 0.5316, 0.7884], ["H", "2i", 0.2275, 0.0463, 0.4355], ["H", "2i", 0.228, 0.159, 0.144], ["H", "2i", 0.2322, 0.7503, 0.7983], ["H", "2i", 0.2406, 0.5385, 0.5877], ["H", "2i", 0.3519, 0.9389, 0.3782], ["H", "2i", 0.4126, 0.7579, 0.5901], ["H", "2i", 0.4315, 0.5336, 0.1899], ["H", "2i", 0.4995, 0.7559, 0.3905], ["O", "2i", 0.132, 0.2708, 0.373], ["O", "2i", 0.2224, 0.9634, 0.2362], ["O", "2i", 0.244, 0.2585, 0.8027], ["O", "2i", 0.2969, 0.0527, 0.7025], ["N", "2i", 0.2308, 0.9935, 0.0171], ["N", "2i", 0.25, 0.0082, 0.9099], ["N", "2i", 0.2534, 0.2664, 0.1515], ["N", "2i", 0.2665, 0.1515, 0.8026], ["N", "2i", 0.2669, 0.2652, 0.0356]]}}, "values": {"formation_energy_eV_per_atom": -0.059, "energy_above_hull_meV_per_atom": 390, "cohesive_energy_eV_per_atom": 4.83, "band_gap_eV": 1.49, "gap_is_direct": false, "least_direct_gap_eV": 1.54, "density_g_per_cm3": 1.57, "volume_Å3_per_atom": 8.96, "magnetic_order": "none", "covalent_groups_of_non_metals_per_formula_unit": {"C15H15N5O4": 1}, "dimensions_of_bonding": 0, "is_polar": false, "nearest_neighbours_Å": {"H–N": 1.03, "C–H": 1.08, "O–N": 1.23, "N–N": 1.28, "C–N": 1.32, "C–O": 1.34}, "neighbours": {"C1 and C8": "3 H at 1.08 to 1.09 Å and 1 O at 1.43 Å", "C2, C4, C5, C6, C11, C13, C14 and C15": "1 H at 1.08 to 1.09 Å and 2 C at 1.38 to 1.40 Å (C–C–C 120 to 121°)", "C3 and C9": "1 O at 1.34 Å and 2 C at 1.39 to 1.42 Å", "C7 and C12": "1 N at 1.39 Å and 2 C at 1.39 to 1.42 Å", "C10": "3 N (1 at 1.32, 1 at 1.36 and 1 at 1.46 Å)", "H1, H2, H3, H4, H5, H6, H7, H8, H10, H11, H12, H13, H14 and H15": "1 C at 1.08 to 1.09 Å", "H9": "1 N at 1.03 Å, facing 1 N at 1.85 Å (N–H···N 127°)", "O1 and O2": "2 C at 1.34 to 1.43 Å (117 to 118° apart)", "O3 and O4": "1 N at 1.23 Å", "N1, N2 and N5": "1 N at 1.28 to 1.30 Å and 1 C at 1.32 to 1.39 Å (N–N–C 114 to 119°)", "N3": "1 H at 1.03 Å, 1 N at 1.30 Å and 1 C at 1.39 Å (N–N–C 120°)", "N4": "2 O at 1.23 Å (123° apart) and 1 C at 1.46 Å"}, "lowest_mixture_of_other_formulas": [{"formula": "NH4CH2O2N", "space_group": "Ibam", "share_of_atoms": 0.564, "formation_energy_eV_per_atom": -0.731, "structure_is_from": "the Materials Project"}, {"formula": "C", "share_of_atoms": 0.333}, {"formula": "NH3", "space_group": "P2_13", "share_of_atoms": 0.103, "formation_energy_eV_per_atom": -0.365, "structure_is_from": "the Materials Project"}], "energy_above_that_mixture_meV_per_atom": 390}, "measured": ["Measured at 100 K: a = 7.203 Å, b = 10.957 Å, c = 11.219 Å, α = 117.19°, β = 91.42° and γ = 107.25° (Acta Crystallographica E, 2012; COD 2233892). The relaxed volume is 5.4% smaller. In the measured cell, the relaxed fractional coordinates put every atom but H within 0.19 Å of its measured place, and every H within 0.37 Å. A measured place of H is often rough, above all where it was found with X-rays, which hardly see H and put it too near the atom that it is bonded to."], "notes_on_the_results": {"notes": ["DFT reaches this structure both by itself and after a learned potential has taken the relaxation's first steps. No distortion of lower symmetry was looked for, except any that an order of spins or orbitals brings, so the crystal may be unstable against one.", "Its volume ends 5% smaller than in the measured structure from which it began. The calculation leaves out thermal and zero-point expansion.", "The strongest bonds, judged by their lengths, form separate C₁₅H₁₅O₄N₅ groups, and the shortest contact between those is H–H at 2.11 Å. Between atoms other than H it is O–N at 3.17 Å.", "No moments survive from a start with parallel spins.", "The band gap is indirect, from the zone-boundary point k = (0, 0.5, −0.5) to a point near k = (0.33, −0.08, 0.33). The least direct gap lies at the zone-boundary point k = (0.5, 0, −0.5). Here k is in the reciprocal axes of the conventional cell.", "In our tests on crystals of molecules, so narrow a gap in r²SCAN+rVV10 was typically 25 to 40% narrower than HSE06's, which may itself be too narrow."]}, "run_times": {"relaxation_and_ground_state": ["The learned potential PET-MAD, first guess at the structure, which DFT may not use (78 atoms): 68 s on 4 vCPUs (AMD EPYC).", "r²SCAN+rVV10 single point, 2 runs (78 atoms, 12 k-points, spin-polarised): 27 to 36 s each on 16 vCPUs (Intel Xeon).", "r²SCAN+rVV10 relaxation, 4 runs (78 atoms): from 18 s (18 k-points, 2 steps) to 68 s (72 k-points, 2 steps) on 16 vCPUs (Intel Xeon), summing to 2.8 min.", "r²SCAN+rVV10 single point with band energies, 3 runs (78 atoms, 18 k-points): from 34 s (bands at 52 k-points) to 59 s (bands at 66 k-points) on 16 vCPUs (Intel Xeon), summing to 2.1 min.", "Together these used 1.7 vCPU-hours."]}}